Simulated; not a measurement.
{"formula": "Ti3NiIr2In2Al", "space_group": "Amm2", "property": "orbital make-up of the electronic states", "method": {"name": "r²SCAN, with Löwdin's projections of the states", "program": "our DFT code", "known_error": "In our tests on 61 crystals, our DFT code and VASP agreed within 0.05 eV on a centre and 1 point on a share nine times in ten, but another choice of orbitals often changes a share by 10 to 60% of itself, and typically moves a centre by 0.1 eV, or by 0.3 for an early metal's d and 0.7 for a metal's p."}, "notes": ["Our DFT code projects the states on free atoms' orbitals, made orthogonal by Löwdin's method, and our own script averages over energy, so counts and shares are approximate.", "A shell's centre is the mean energy of the middle 80% of its filled states, over all its element's atoms, and its marks are the means around their 10% and 90% points. Its count includes its share of the bonds, so a formally empty shell has one too.", "Energies are from the Fermi level, and states are counted down to −12 eV, or −17 for Ti 3d, In 5s, In 5p and Al 3p. A shell may have gaps between its marks, so its centre is a mean and needn't be a level. Weight in a distant band can pull a mark far out, and the centre too.", "Densities of states are of both spins, and are converged to about 5%, except beside narrow peaks and in dips. Those at the Fermi level are averaged over about 0.1 eV, so beside a steep edge they take in its tail.", "The rest of the states lies in shells that aren't named, such as most elements' outer s, or in no orbital, as between the atoms. Most metals' empty p shells aren't projected on, so their neighbours' counts and shares take in part of that weight.", "These states are calculated without spin–orbit coupling, which would split In 5p and Ir 5d."], "structure": {"cell": {"a": 3.07, "b": 12.691, "c": 7.346}, "sites": [["Ti", "2a", 0, 0, 0], ["Ti", "4d", 0, 0.192, 0.3945], ["Ni", "2a", 0, 0, 0.5668], ["Ir", "4e", 0.5, 0.1623, 0.1055], ["In", "4e", 0.5, 0.1318, 0.7298], ["Al", "2b", 0.5, 0, 0.3234]], "relaxed_in": "r²SCAN", "starting_structure": "a calculated one from the Open Quantum Materials Database"}, "values": {"filled_shells": {"Ti 3d": {"electrons_per_atom": 2.8, "centre_eV": -2.28, "lower_mark_eV": -5.0, "upper_mark_eV": -0.5}, "Ni 3d": {"electrons_per_atom": 8.9, "centre_eV": -2.21, "lower_mark_eV": -3.3, "upper_mark_eV": -1.1}, "Ir 5d": {"electrons_per_atom": 8.0, "centre_eV": -3.38, "lower_mark_eV": -4.8, "upper_mark_eV": -1.9}, "In 5s": {"electrons_per_atom": 1.1, "centre_eV": -6.58, "lower_mark_eV": -9.1, "upper_mark_eV": -2.5}, "In 5p": {"electrons_per_atom": 2.5, "centre_eV": -3.44, "lower_mark_eV": -7.2, "upper_mark_eV": -0.7}, "Al 3p": {"electrons_per_atom": 2.4, "centre_eV": -3.57, "lower_mark_eV": -6.8, "upper_mark_eV": -0.8}}, "states_at_the_fermi_level_per_eV_per_atom": 0.2, "mean_states_per_eV_per_atom_in_ranges_from_the_fermi_level": {"−1.5 to 0 eV": 0.61, "−0.3 to 0 eV": 0.22, "0 to 0.3 eV": 0.37, "0 to 1.5 eV": 1.02}, "shares_at_the_fermi_level_percent": {"Ti 3d": 58, "Ni 3d": 11, "In 5p": 11, "Ir 5d": 8, "Al 3p": 6, "In 5s": 1, "the rest": 5}, "states_at_the_fermi_level_per_eV_per_atom_of_its_element": {"Ti 3d": 0.34, "Ni 3d": 0.2, "Ir 5d": 0.073, "In 5s": 0.006, "In 5p": 0.098, "Al 3p": 0.1}}, "ground_state": {"method": "r²SCAN", "program": "our DFT code", "energy_above_hull_meV_per_atom": 31, "magnetic_order": "none"}, "notes_on_the_results": {"notes": ["Within 1.5 eV of the Fermi level the density of states, per eV and atom and averaged over about 0.1 eV, is highest (1.74) at +1.40 eV. Within 1.5 eV of the Fermi level it is lowest (0.18) at −0.10 eV."]}, "run_times": {"this_property": ["Our DFT code, r²SCAN single point with density of states (9 atoms, 432 k-points, 2,541-point k-mesh for the density of states): 47 s on 16 vCPUs (AMD EPYC)."]}}